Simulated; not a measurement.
{"formula": "Ba2SrTeO6", "space_group": "R-3", "property": "point defect", "of": {"defect": "Sr vacancy"}, "method": {"name": "HSE06 supercell at one k-point, with the atoms held where r²SCAN left them after a search in PBEsol, and corrected for its size", "program": "VASP 6.6.1, with our DFT code for the band gap and the permittivities, and pydefect 0.10.1 for the correction", "known_error": "This sort of defect wasn't checked systematically, but donors' levels deeper than 0.1 eV were 0.3 eV from measured ones on average, and anion vacancies' 0.5 eV; it binds localised holes less deeply than our study in r²SCAN, by up to 2 eV in the widest gaps."}, "notes": ["Charges from +4 to −2 were calculated, in a supercell of 60 atoms whose images lie 10.4 Å apart. There, at one mean-value k-point, away from Γ, VASP relaxed 36 defect structures with PBEsol, and then, with r²SCAN, the best at each charge that the defect held. A relaxation stops, often at its first step in the second functional, once it is predicted to gain under 4 meV more in the first or 8 meV in the second, and that gain is counted. One that runs out of steps may have up to 50 meV left. The size correction (after Kumagai and Oba) uses a static permittivity of 15.0 to 19.5 by axis.", "VASP then ran HSE06 on seven of the defect's structures and on the perfect cell, with the atoms held. Those are the states that were stable in r²SCAN or might become so, and the hybrid hasn't tested any other charge. The valence-band top is the perfect cell's highest level, moved by r²SCAN's step from its k-point to the true top, and the gap of 5.3 eV is HSE06's by our DFT code. These values leave out spin–orbit coupling, which hardly changes the ground state's gap.", "Each charge's spin was chosen at a k-point that splits degenerate levels, and in PBEsol unless another came close there, so a higher one may be the true one. Only the nearest neighbours are listed, so longer bonds may be left out.", "The remaining notes are on the crystal's structure and ground state.", "The gap in r²SCAN is typically 20 to 30% too narrow, by our tests."], "caution": "Some of these results are doubtful; see the notes after them.", "values": {"host_band_gap_eV": 5.28, "stable_charges": [4, 3, 2, 1, -2], "transition_levels": [{"charges": "+4/+3", "above_valence_band_eV": 0.65, "below_conduction_band_eV": 4.63}, {"charges": "+3/+2", "above_valence_band_eV": 0.83, "below_conduction_band_eV": 4.45}, {"charges": "+2/+1", "above_valence_band_eV": 1.2, "below_conduction_band_eV": 4.08}, {"charges": "+1/-2", "above_valence_band_eV": 1.24, "below_conduction_band_eV": 4.04}]}, "structure": {"cell": {"a": 6.113, "c": 14.745}, "sites": [["Ba", "6c", 0, 0, 0.2516], ["Sr", "3a", 0, 0, 0], ["Te", "3b", 0, 0, 0.5], ["O", "18f", 0.0399, 0.4721, 0.2422]], "relaxed_in": "r²SCAN", "starting_structure": "a calculated one from the Materials Project"}, "ground_state": {"method": "r²SCAN", "program": "our DFT code", "energy_above_hull_meV_per_atom": 0, "magnetic_order": "none"}, "notes_on_the_results": {"notes": ["As the Fermi level rises through the gap, the defect's charge goes from +4 to +3, then +2, then +1, then −2. (+4/+3) lies 0.65 eV above the valence-band top and 4.63 eV below the conduction-band bottom. (+3/+2) lies 0.83 eV above the valence-band top and 4.45 eV below the conduction-band bottom. (+2/+1) lies 1.20 eV above the valence-band top and 4.08 eV below the conduction-band bottom. (+1/−2) lies 1.24 eV above the valence-band top and 4.04 eV below the conduction-band bottom. It takes more than one electron at once (negative U), and there the charge 0 lies 0.62 eV higher and −1 lies 0.30 eV higher.", "Counting from the valence-band top, the study from r²SCAN's energies, in the same gap, has (+4/+3) at 0.61 eV; (+3/+2) at 0.74 eV; (+2/−1) at 1.14 eV; (−1/−2) at 1.35 eV. That study's energy at a charge of −1 isn't plain r²SCAN's, whose self-interaction tends to spread a carrier. The trapped hole's energy is taken from its orbital, as calculated in the same structure without that carrier.", "At a charge of −2, its 6 nearest O (at first 2.41 Å away) move about 0.05 Å outwards. At a charge of +1, with one unpaired electron and 94% of the atoms' spin on two O, one O atom nearby moves 2.1 Å, and then has 1 O at 1.34 Å. At a charge of +2, with two unpaired electrons and 95% of the atoms' spin on two O, one O atom nearby moves 1.3 Å towards the site, and then has 1 O at 1.23 Å, while one other O atom moves 1.2 Å towards the site. At a charge of +3, with one unpaired electron and 80% of the atoms' spin on two O, one O atom nearby moves 2.1 Å, into the empty site, and then has 2 O at 1.33 to 1.39 Å. At a charge of +4, one O atom nearby moves 2.5 Å, into the empty site, and then has 2 O at 1.41 to 1.56 Å, while one other O atom moves 1.8 Å, and 4 atoms have between them formed 3 O–O bonds of 1.41 to 1.56 Å.", "At a charge of +2, HSE06 leaves a force of 2.0 eV/Å, net of any in the perfect cell, on an atom, so that state might gain up to some tenths of an eV by relaxing. With self-interaction taken out, the study in r²SCAN traps a hole 1.35 eV from the valence-band top, at a charge of −1. Methods can differ by half an eV or more on such a carrier, even on one structure.", "At a charge of +4, +3, +2 and 0 at least one starting structure didn't settle, or rearranged the whole cell, and is left out. At a charge of 0 or above, the vacancy's holes can bond the anions around it in many ways. So further starting structures brought those anions together, or moved one towards the empty site. The most promising new structures, if any, were also relaxed in r²SCAN, and count where it finds them clearly lower. A still lower one isn't ruled out.", "The charge +3 is stable by only 0.09 eV, which is within this method's error, so it may not be stable at all. In the study in r²SCAN, the last hole at a charge of +4 and +3 is bound hardly more deeply, if at all, than one that traps itself in the perfect crystal, which gains 0.64 eV with its self-interaction avoided. So it may belong or pass to the host, and those charges may not be stable. HSE06 often makes so wide a gap too narrow, by a few tenths of an eV or, in the widest, by over 2 eV, so levels may lie further from one edge or both than is given, and one just inside the true gap may be missed."]}, "run_times": {"this_property": ["Our DFT code, r²SCAN single point (10 atoms, 4×4×4 k-mesh): 6 s on 4 vCPUs (AMD EPYC).", "Our DFT code, HSE06 single point with band energies (10 atoms, 3×3×3 k-mesh, bands at 4 k-points): 30 s on 16 vCPUs (AMD EPYC).", "Our DFT code, r²SCAN single point with band energies (10 atoms, 5×5×5 k-mesh, bands at 4 k-points): 7 s on 4 vCPUs (AMD EPYC).", "Our DFT code, r²SCAN DFPT Γ-point phonons, permittivity and Born charges with their ground state (10 atoms, 4×4×4 k-mesh, further k-points of its own for the field's response): 24 s on 16 vCPUs (AMD EPYC).", "pydefect, finite-size charge corrections, 47 runs: 2 to 4 s each on 4 vCPUs, summing to 2.1 min.", "Its runs, timed or not, include those on the perfect crystal, and the semilocal search for the defect's structures."]}}